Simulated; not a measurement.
{"formula": "La2Rh4GeAs3", "space_group": "P-4m2", "property": "orbital make-up of the electronic states", "method": {"name": "r²SCAN, with Löwdin's projections of the states", "program": "our DFT code", "known_error": "In our tests on 61 crystals, our DFT code and VASP agreed within 0.05 eV on a centre and 1 point on a share nine times in ten, but another choice of orbitals often changes a share by 10 to 60% of itself, and typically moves a centre by 0.1 eV, or by 0.3 for an early metal's d and 0.7 for a metal's p."}, "notes": ["Our DFT code projects the states on free atoms' orbitals, made orthogonal by Löwdin's method, and our own script averages over energy, so counts and shares are approximate.", "A shell's centre is the mean energy of the middle 80% of its filled states, over all its element's atoms, and its marks are the means around their 10% and 90% points. Its count includes its share of the bonds, so a formally empty shell has one too.", "Energies are from the Fermi level, and states are counted down to −12 eV, or −17 for La 5d, Ge 4s, Ge 4p, As 4s and As 4p. A shell may have gaps between its marks, so its centre is a mean and needn't be a level. Weight in a distant band can pull a mark far out, and the centre too.", "Densities of states are of both spins, and are converged to about 5%, except beside narrow peaks and in dips. Those at the Fermi level are averaged over about 0.1 eV, so beside a steep edge they take in its tail.", "The rest of the states lies in shells that aren't named, such as most elements' outer s, or in no orbital, as between the atoms. Most metals' empty p shells aren't projected on, so their neighbours' counts and shares take in part of that weight.", "The d shell of La is wide enough to take in part of the neighbours' states, so its weight in the filled states and at the Fermi level can be too high.", "The f shell of La is empty in the free atom, so its count is mixed in from other states, and its weight in the filled states and at the Fermi level depends much on the projection."], "caution": "The crystal's structure or ground state is in some doubt; see the notes after the results.", "values": {"filled_shells": {"La 5d": {"electrons_per_atom": 2.2, "centre_eV": -2.74, "lower_mark_eV": null, "upper_mark_eV": -0.4}, "La 4f": {"electrons_per_atom": 0.2, "centre_eV": -2.0, "lower_mark_eV": -5.2, "upper_mark_eV": -0.3}, "Rh 4d": {"electrons_per_atom": 8.3, "centre_eV": -2.87, "lower_mark_eV": -5.1, "upper_mark_eV": -1.1}, "Ge 4s": {"electrons_per_atom": 1.4, "centre_eV": -9.12, "lower_mark_eV": -10.2, "upper_mark_eV": -4.0}, "Ge 4p": {"electrons_per_atom": 2.6, "centre_eV": -3.46, "lower_mark_eV": -6.7, "upper_mark_eV": -0.6}, "As 4s": {"electrons_per_atom": 1.5, "centre_eV": -11.94, "lower_mark_eV": -12.4, "upper_mark_eV": -7.8}, "As 4p": {"electrons_per_atom": 3.4, "centre_eV": -4.25, "lower_mark_eV": -5.8, "upper_mark_eV": -1.0}}, "states_at_the_fermi_level_per_eV_per_atom": 0.58, "mean_states_per_eV_per_atom_in_ranges_from_the_fermi_level": {"−1.5 to 0 eV": 0.62, "−0.3 to 0 eV": 0.56, "0 to 0.3 eV": 0.59, "0 to 1.5 eV": 0.43}, "shares_at_the_fermi_level_percent": {"Rh 4d": 42, "La 5d": 23, "As 4p": 18, "Ge 4p": 6, "La 4f": 3, "As 4s": 2, "Ge 4s": 1, "the rest": 5}, "states_at_the_fermi_level_per_eV_per_atom_of_its_element": {"La 5d": 0.66, "La 4f": 0.095, "Rh 4d": 0.62, "Ge 4s": 0.076, "Ge 4p": 0.33, "As 4s": 0.035, "As 4p": 0.35}}, "structure": {"cell": {"a": 4.313, "c": 9.981}, "sites": [["La", "2g", 0, 0.5, 0.2553], ["Rh", "1a", 0, 0, 0], ["Rh", "1b", 0.5, 0.5, 0], ["Rh", "2g", 0, 0.5, 0.6195], ["Ge", "1c", 0.5, 0.5, 0.5], ["As", "1d", 0, 0, 0.5], ["As", "2g", 0, 0.5, 0.8665]], "relaxed_in": "r²SCAN", "starting_structure": "a calculated one from the Alexandria database"}, "ground_state": {"method": "r²SCAN", "program": "our DFT code", "energy_above_hull_meV_per_atom": 31, "magnetic_order": "ferromagnetic", "kind_of_order_is_decided_in_this_method": false}, "notes_on_the_results": {"notes": ["Part of La 5d lies far down, among the s bands, which pull its lower mark down to −8.6 eV, so that isn't given as a value.", "Within 1.5 eV of the Fermi level the density of states, per eV and atom and averaged over about 0.1 eV, is highest (0.79) at −1.45 eV. Within 1.5 eV of the Fermi level it is lowest (0.29) at +1.25 eV.", "The remaining notes are on the crystal's structure and ground state.", "The magnetic order is undecided, since the lowest states are too close to rank with confidence. DFT often gives a metal weak moments that the real one lacks, so this one's may not be real.", "The ground state leaves out spin–orbit coupling, which is strong on Rh, and can change or remove the moments, and with them the order and any gap."]}, "run_times": {"this_property": ["Our DFT code, r²SCAN single point with density of states (10 atoms, 256 k-points, 1,575-point k-mesh for the density of states, spin-polarised): 78 s on 16 vCPUs (AMD EPYC)."]}}